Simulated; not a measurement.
{"series": "Permittivity and gap: perovskite ATiO₃ with 7 Sn for Ti in 8 formula units, with its cations in a quasi-random order, stress-free", "what_changes": "A", "about": "These values are gathered from the members' own records, and the series may have further members that aren't given here. A pair of members is compared in the methods that have both. The methods disagree on it if two put it in opposite orders, each by more than any stated margin, and it's otherwise too close to tell if one is within that margin. Signs are counted likewise. A percentage is null where the mean size is within the margin. Agreement between methods doesn't show that they're right.", "quantities": [{"quantity": "1000 over the mean static permittivity", "methods_and_checks": [{"for": ["Ba"], "about": "DFT in VASP at 0 K, in small ordered cells, from structures that the learned potential PET-MAD proposed. Each functional has its own relaxations. A ferroelectric cell's permittivity is that of one frozen domain. So a dopant or strain that makes it more polar can lower it here, and yet raise it at room temperature, by bringing the Curie point nearer. No such permittivity has a check against measurements. Of the checks against measurements that bear on such cells, r²SCAN+rVV10 passed 2 and missed 1, as the members' records say. It missed the check of changes with doping and alloying. A doped cell is one arrangement in one shape of cell, either of which can decide the sign of a change."}, {"for": ["Ca"], "about": "DFT in VASP at 0 K, in small ordered cells, from structures that the learned potential PET-MAD proposed. Each functional has its own relaxations. A ferroelectric cell's permittivity is that of one frozen domain. So a dopant or strain that makes it more polar can lower it here, and yet raise it at room temperature, by bringing the Curie point nearer. No such permittivity has a check against measurements. Of the checks against measurements that bear on such cells, r²SCAN+rVV10 passed 2 and missed 1, as the members' records say. It missed the check of changes with doping and alloying. A doped cell is one arrangement in one shape of cell, either of which can decide the sign of a change. Undoped CaTiO₃'s permittivity in r²SCAN+rVV10 is about 290 to 590 along its axes, against a measured 170 at room temperature (quoted by Železný and others)."}, {"for": ["Sr"], "about": "DFT in VASP at 0 K, in small ordered cells, from structures that the learned potential PET-MAD proposed. Each functional has its own relaxations. A ferroelectric cell's permittivity is that of one frozen domain. So a dopant or strain that makes it more polar can lower it here, and yet raise it at room temperature, by bringing the Curie point nearer. No such permittivity has a check against measurements. Of the checks against measurements that bear on such cells, r²SCAN+rVV10 passed 2 and missed 1, as the members' records say. It missed the check of changes with doping and alloying. A doped cell is one arrangement in one shape of cell, either of which can decide the sign of a change. Undoped SrTiO₃ is slightly ferroelectric here in r²SCAN+rVV10 and PBEsol, but not in the LDA, so a change that undoes this can raise its permittivity. The real crystal isn't polar even when cold, because of its ions' quantum motion, which is left out here."}], "members": [{"member": "Ba", "note": "Its own record lists a doubt.", "r²SCAN+rVV10": 42.4, "PBEsol": 35.4, "LDA": 39.9}, {"member": "Ca", "r²SCAN+rVV10": 50.2, "PBEsol": 43.7, "LDA": 48.3}, {"member": "Sr", "r²SCAN+rVV10": 48.7, "PBEsol": 44.8, "LDA": 49.5}], "agreement": {"margin": 0.5, "all methods": {"on_each_member's_sign": {"agree": 3, "disagree": 0}, "on_each_pair's_order": {"agree": 2, "disagree": 1}}, "PBEsol against r²SCAN+rVV10": {"on_each_member's_sign": {"agree": 3, "disagree": 0}, "on_each_pair's_order": {"agree": 2, "disagree": 1}, "mean_difference": -5.8, "mean_absolute_difference_as_percent_of_the_mean_size": 12.3, "mean_absolute_difference_in_changes_between_members_as_percent_of_their_mean_size": 39.7}, "LDA against r²SCAN+rVV10": {"on_each_member's_sign": {"agree": 3, "disagree": 0}, "on_each_pair's_order": {"agree": 2, "disagree": 1}, "mean_difference": -1.2, "mean_absolute_difference_as_percent_of_the_mean_size": 3.7, "mean_absolute_difference_in_changes_between_members_as_percent_of_their_mean_size": 42.3}}}, {"quantity": "the permittivity between fields of ±1 MV/cm along the most polarisable axis", "methods_and_checks": ["DFT in VASP at 0 K, in small ordered cells, from structures that the learned potential PET-MAD proposed. Each functional has its own relaxations. For such cells it has no check against measurements. A doped cell is one arrangement in one shape of cell, either of which can decide the sign of a change."], "members": [{"member": "Ba", "note": "Its own record lists a doubt.", "r²SCAN+rVV10": 23.6, "PBEsol": 28.3, "LDA": 25.0}, {"member": "Ca", "r²SCAN+rVV10": 24.0, "PBEsol": 29.5, "LDA": 26.5}, {"member": "Sr", "r²SCAN+rVV10": 20.6, "PBEsol": 22.9, "LDA": 20.8}], "agreement": {"margin": 0.7, "all methods": {"on_each_member's_sign": {"agree": 3, "disagree": 0}, "on_each_pair's_order": {"agree": 2, "disagree": 0, "too_close_to_tell": 1}}, "PBEsol against r²SCAN+rVV10": {"on_each_member's_sign": {"agree": 3, "disagree": 0}, "on_each_pair's_order": {"agree": 2, "disagree": 0, "too_close_to_tell": 1}, "mean_difference": 4.17, "mean_absolute_difference_as_percent_of_the_mean_size": 18.3, "mean_absolute_difference_in_changes_between_members_as_percent_of_their_mean_size": 94.1}, "LDA against r²SCAN+rVV10": {"on_each_member's_sign": {"agree": 3, "disagree": 0}, "on_each_pair's_order": {"agree": 2, "disagree": 0, "too_close_to_tell": 1}, "mean_difference": 1.37, "mean_absolute_difference_as_percent_of_the_mean_size": 6.0, "mean_absolute_difference_in_changes_between_members_as_percent_of_their_mean_size": 67.6}}}, {"quantity": "the gap, in eV", "methods_and_checks": ["DFT in VASP at 0 K, in small ordered cells, from structures that the learned potential PET-MAD proposed. Each functional has its own relaxations, but for the hybrids and any G₀W₀, which are on the r²SCAN+rVV10 structures. Of the checks against measurements that bear on such cells, HSE06 passed 1 and missed none, as the members' records say. A doped cell is one arrangement in one shape of cell, either of which can decide the sign of a change."], "members": [{"member": "Ba", "note": "Its own record lists a doubt.", "r²SCAN+rVV10": 2.33, "PBEsol": 1.6, "LDA": 1.91, "HSE06": 3.32, "dielectric-dependent hybrid": 3.59}, {"member": "Ca", "r²SCAN+rVV10": 3.62, "PBEsol": 2.89, "LDA": 3.15, "HSE06": 4.62, "dielectric-dependent hybrid": 5.11}, {"member": "Sr", "r²SCAN+rVV10": 3.13, "PBEsol": 2.4, "LDA": 2.68, "HSE06": 4.12, "dielectric-dependent hybrid": 4.58}], "agreement": {"margin": 0.02, "all methods": {"on_each_member's_sign": {"agree": 3, "disagree": 0}, "on_each_pair's_order": {"agree": 3, "disagree": 0}}, "PBEsol against r²SCAN+rVV10": {"on_each_member's_sign": {"agree": 3, "disagree": 0}, "on_each_pair's_order": {"agree": 3, "disagree": 0}, "mean_difference": -0.73, "mean_absolute_difference_as_percent_of_the_mean_size": 24.1, "mean_absolute_difference_in_changes_between_members_as_percent_of_their_mean_size": 0.0}, "LDA against r²SCAN+rVV10": {"on_each_member's_sign": {"agree": 3, "disagree": 0}, "on_each_pair's_order": {"agree": 3, "disagree": 0}, "mean_difference": -0.447, "mean_absolute_difference_as_percent_of_the_mean_size": 14.8, "mean_absolute_difference_in_changes_between_members_as_percent_of_their_mean_size": 3.9}, "HSE06 against r²SCAN+rVV10": {"on_each_member's_sign": {"agree": 3, "disagree": 0}, "on_each_pair's_order": {"agree": 3, "disagree": 0}, "mean_difference": 0.993, "mean_absolute_difference_as_percent_of_the_mean_size": 32.8, "mean_absolute_difference_in_changes_between_members_as_percent_of_their_mean_size": 0.8}, "dielectric-dependent hybrid against r²SCAN+rVV10": {"on_each_member's_sign": {"agree": 3, "disagree": 0}, "on_each_pair's_order": {"agree": 3, "disagree": 0}, "mean_difference": 1.4, "mean_absolute_difference_as_percent_of_the_mean_size": 46.3, "mean_absolute_difference_in_changes_between_members_as_percent_of_their_mean_size": 17.8}}}]}